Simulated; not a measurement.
{"material": "amorphous Si₃N₄", "defect": "Pt in place of Si", "method": "These results are calculated by density functional theory, in the hybrid HSE06 unless a key names another functional. The film is modelled by 6 periodic cells, with no surface, which were chosen from 32 for a low energy, a wide gap and few dangling bonds. First learned NEP potentials quenched them from the melt at about 20 K/ps and a chosen density, with springs against gas molecules, and the learned PET-MAD-S 1.6 annealed those. r²SCAN then aged each by keeping whichever of over 100 local disturbances lowered it, and r²SCAN+rVV10 relaxed it to zero stress. Plain r²SCAN then relaxed its atoms once more. Each site is a random Si atom of a cell. The film only relaxes about the defect, and isn't melted or annealed with it, so an impurity that was there during growth may be bonded otherwise. Our plane-wave PAW DFT code relaxed each charge at fixed volume and spin, first in r²SCAN (500 eV) from distorted starts and from the neighbouring charges' structures, and then in HSE06 (450 eV) from the best of those, at Γ. Spin–orbit coupling and zero-point motion are left out. Charged cells have Kumagai and Oba's correction, and vertical levels that of Gake et al., both in our own code, with the film's dielectric constants from perturbation theory in r²SCAN, at Γ in one to three of its cells.", "known_error": "In our tests, mostly on vacancies, H and main-group guests in oxides and nitrides, a site's thermodynamic level in HSE06 moved by 0.05 eV in VASP at the same structures (root mean square), by 0.2 in a cell four times as large, and by 0.2 with 60% more starts, which moved a mean of six sites by 0.1. Most hardly moved, and a few by 1 eV or more. Those starts moved HSE06's vertical levels by 0.4 eV, and formation energies in both HSE06 and r²SCAN by 0.2, apart from two sites in Si₃N₄. Where we compared them, HSE06's gaps of such cells lay from about 1.5 eV under measured ones (SiO₂ and AlN) to about 1 over (Nb₂O₅), so whether a level near an edge is in a real film's gap isn't settled.", "check_against_measurements": "We found no measured level of an identified defect in an amorphous nitride. In HSE06, eleven vertical levels in amorphous oxides were 0.9 eV from measured absorption, photoemission and detrapping energies (root mean square), which misses our bar of 0.6, though an absorption also has the attraction that these leave out. The error in a change was 1.2 eV, against 2.1 for predicting none. HSE06's thermodynamic levels in two silicate glasses failed against redox potentials in melts: under 80% of pairs were in order, and changes were worse than predicting none. A melt compensates each charge and these cells don't, and the errors follow the defect's charge, by about 1 eV for each unit.", "definitions": "A level is the Fermi level at which two relaxed charges are equal in energy, whatever barrier lies between them. A vertical level keeps the atoms of its first charge, and has no attraction between electron and hole. Each method's edges are its own highest filled and lowest empty levels of the same cell with nothing added. They can be tail states, and they and the film's own traps can lie on the miscoordinated atoms that a fast quench leaves. U is the level at which a charge gains an electron less that at which it loses one. It is given only at sites where every carrier is on or beside the defect, and the spin on the Pt changes in both steps with no bond between anions made or broken, so its mean needn't be the difference of the mean levels. A carrier counts as spread if under about half of it lies in a sphere of 15 atoms' volume. So small a cell can't hold a shallow, hydrogen-like state. A state with no unpaired electron is spin-restricted. Each method has its own state of each charge, which is the lowest that it found, except that one with a spread carrier has to be 0.7 eV lower to count, and one with a carrier trapped elsewhere 0.5 eV. Charges that weren't tried can be lower, as the film itself can trap further carriers. A bond is any contact within 0.45 Å of the covalent radii's sum that no third atom bridges at over 80°. Formation energies have the Fermi level at the method's own valence edge, and exchange atoms with fcc Pt and Si. They leave out what the glass itself gained, where undoing the defect shows a gain. If the Pt held all the change, its formal valence would be the charge plus 4. An atom's spin or share is that in its Voronoi cell.", "charges_tried": ["+1", "0", "−1", "−2", "−3"], "charges_left_out_as_too_large_for_the_cell": ["−4"], "site": "1 of 6", "place_angstrom": [0.65, 9.73, 8.48], "bonds_of_the_Si_that_was_there_in_r2scan": "N at 1.72, N at 1.74, N at 1.75, N at 1.78 Å", "the_host_cells_atoms_by_number_of_bonds_in_r2scan": {"N": {"2": 2, "3": 59, "4": 3}, "Si": {"4": 47, "5": 1}}, "structure_before_relaxing_made_from_the_r2scan_host": {"lattice_angstrom": [[10.575, -0.064, 0.261], [-0.064, 10.598, 0.263], [0.263, 0.264, 11.013]], "positions_angstrom": {"N1": [5.86, 10.84, 11.1], "N2": [1.04, 10.21, 10.11], "N3": [1.37, 6.85, 0.72], "N4": [6.43, 2.37, 1.78], "N5": [6.8, 9.66, 8.43], "N6": [8.39, 6.2, 10.45], "N7": [9.11, 1.7, 3.11], "N8": [3.41, 5.21, 10.64], "N9": [2.42, 2.71, 6.55], "N10": [6.67, 8.37, 11.04], "N11": [2.14, 8.82, 8.37], "N12": [4.31, 4.57, 7.54], "N13": [10.57, 7.93, 3.21], "N14": [2.46, 6.14, 8.75], "N15": [5.8, 4.85, 0.33], "N16": [7.61, 4.13, 3.67], "N17": [10.26, 10.36, 1.89], "N18": [6.0, 1.8, 7.98], "N19": [4.03, 0.7, 6.29], "N20": [7.78, 2.88, 6.27], "N21": [1.61, 2.52, 3.01], "N22": [7.38, 2.46, 10.07], "N23": [0.66, 5.0, 5.82], "N24": [8.38, 9.47, 3.97], "N25": [6.26, 0.21, 5.34], "N26": [8.85, 6.24, 7.53], "N27": [10.48, 2.3, 5.57], "N28": [8.78, 1.52, 8.12], "N29": [8.35, 6.68, 4.36], "N30": [3.2, 0.76, 8.81], "N31": [2.04, 1.33, 0.42], "N32": [7.31, 10.53, 1.84], "N33": [10.16, 8.44, 5.83], "N34": [1.06, 0.19, 6.83], "N35": [1.49, 5.61, 3.24], "N36": [4.04, 6.52, 1.69], "N37": [0.43, 5.0, 10.42], "N38": [5.37, 7.15, 4.33], "N39": [10.44, 2.09, 10.45], "N40": [3.53, 3.65, 1.97], "N41": [6.86, 6.54, 2.11], "N42": [10.54, 3.8, 8.13], "N43": [7.3, 8.27, 6.18], "N44": [0.49, 6.99, 7.58], "N45": [6.46, 5.39, 5.93], "N46": [9.54, 5.72, 2.01], "N47": [3.12, 4.54, 4.73], "N48": [3.68, 8.89, 10.78], "N49": [2.29, 3.32, 9.22], "N50": [8.63, 10.54, 10.34], "N51": [7.07, 4.43, 8.45], "N52": [9.64, 9.11, 8.41], "N53": [4.94, 8.86, 2.1], "N54": [4.69, 2.59, 10.42], "N55": [8.99, 0.14, 5.95], "N56": [4.15, 0.78, 2.23], "N57": [5.3, 2.98, 5.49], "N58": [2.66, 7.0, 5.89], "N59": [3.76, 9.32, 4.57], "N60": [6.28, 6.78, 8.38], "N61": [2.3, 9.06, 2.24], "N62": [4.75, 8.52, 6.75], "N63": [8.3, 3.71, 0.99], "N64": [0.56, 10.64, 4.13], "Si65": [5.8, 1.62, 9.67], "Si66": [0.72, 9.53, 2.73], "Si67": [7.63, 9.87, 5.49], "Si68": [2.42, 4.09, 3.21], "Si69": [3.72, 9.75, 2.94], "Si70": [4.95, 8.96, 0.35], "Si71": [2.12, 7.3, 7.59], "Si72": [2.7, 9.78, 9.67], "Si73": [0.77, 0.85, 11.01], "Si74": [4.17, 4.9, 0.93], "Si75": [7.39, 2.81, 8.03], "Si76": [10.58, 10.13, 5.98], "Si77": [6.89, 6.89, 5.23], "Si78": [8.92, 1.62, 9.87], "Si79": [9.34, 8.07, 4.35], "Si80": [0.84, 3.38, 6.35], "Si81": [9.26, 5.02, 0.46], "Si82": [5.87, 5.29, 7.54], "Si83": [10.4, 5.42, 7.49], "Si84": [5.35, 7.23, 2.63], "Si85": [7.79, 5.95, 8.82], "Si86": [7.97, 2.89, 2.5], "Si87": [0.63, 3.56, 9.45], "Si88": [6.81, 3.87, 5.22], "Si89": [6.26, 8.34, 7.6], "Si90": [1.91, 5.74, 4.95], "Si91": [9.7, 7.76, 7.34], "Si92": [5.56, 1.5, 6.33], "Si93": [8.32, 10.19, 8.65], "Si94": [6.71, 3.36, 0.37], "Si95": [8.81, 0.06, 2.5], "Si96": [3.34, 4.7, 8.97], "Si97": [7.46, 9.94, 11.36], "Si98": [8.1, 5.7, 3.0], "Si99": [3.16, 2.06, 9.98], "Si100": [0.45, 6.52, 2.19], "Si101": [6.74, 6.39, 0.4], "Si102": [1.89, 6.0, 10.43], "Si103": [9.05, 1.78, 6.37], "Si104": [2.88, 2.01, 1.82], "Si105": [3.81, 3.69, 6.05], "Si106": [0.2, 1.76, 3.68], "Si107": [4.66, 10.0, 5.84], "Si108": [2.61, 1.06, 7.12], "Si109": [2.79, 7.73, 1.17], "Si110": [4.08, 7.78, 5.33], "Si111": [5.81, 0.81, 1.54], "Pt112": [0.65, 9.73, 8.48]}}, "gap_in_hse06_ev": 4.44, "gap_in_r2scan_ev": 3.48, "levels": [{"charges": "+1/0", "above_valence_edge_in_hse06_ev": 0.47, "below_conduction_edge_in_hse06_ev": 3.97, "above_valence_edge_in_r2scan_ev": 0.27}, {"charges": "0/−1", "above_valence_edge_in_hse06_ev": 1.72, "below_conduction_edge_in_hse06_ev": 2.72, "above_valence_edge_in_r2scan_ev": 1.55}, {"charges": "−1/−2", "above_valence_edge_in_hse06_ev": 2.01, "below_conduction_edge_in_hse06_ev": 2.43, "above_valence_edge_in_r2scan_ev": 1.43}, {"charges": "−2/−3", "above_valence_edge_in_hse06_ev": 2.97, "below_conduction_edge_in_hse06_ev": 1.47, "above_valence_edge_in_r2scan_ev": 2.25}], "vertical_levels": [{"from_charge": "+1", "to_charge": "0", "above_valence_edge_in_hse06_ev": 1.08, "below_conduction_edge_in_hse06_ev": 3.36}, {"from_charge": "0", "to_charge": "−1", "above_valence_edge_in_hse06_ev": 3.11, "below_conduction_edge_in_hse06_ev": 1.32}, {"from_charge": "−1", "to_charge": "0", "above_valence_edge_in_hse06_ev": 0.51, "below_conduction_edge_in_hse06_ev": 3.92}, {"from_charge": "−1", "to_charge": "−2", "above_valence_edge_in_hse06_ev": 3.08, "below_conduction_edge_in_hse06_ev": 1.36}, {"from_charge": "−2", "to_charge": "−1", "above_valence_edge_in_hse06_ev": 1.01, "below_conduction_edge_in_hse06_ev": 3.42}, {"from_charge": "−2", "to_charge": "−3", "above_valence_edge_in_hse06_ev": 4.93, "below_conduction_edge_in_hse06_ev": -0.49, "notes_on_hse06": ["Here it lies within the conduction band."]}, {"from_charge": "−3", "to_charge": "−2", "above_valence_edge_in_hse06_ev": 2.09, "below_conduction_edge_in_hse06_ev": 2.34}], "u_by_charge_in_hse06_ev": {"0": 1.25, "−1": 0.29, "−2": 0.96}, "states_in_hse06": [{"charge": "+1", "unpaired_electrons": 1, "carriers": "on or beside the defect", "lowest_of_the_charges_tried_at_fermi_levels": "below 0.47 eV", "formation_energy_in_r2scan_ev": 5.39, "correction_included_in_hse06_ev": 0.32, "bonds_of_the_added_Pt": "N at 1.77, N at 1.86, N at 1.91 Å", "atoms_with_most_spin": [{"atom": "N44", "spin": 0.62, "from_the_added_atom_angstrom": 1.8, "bonds": "Pt at 1.77, Si at 1.81 Å"}, {"atom": "Pt112", "spin": 0.18}], "other_minima": [{"uncorrected_energy_over_this_in_hse06_ev": -0.39, "unpaired_electrons": 1, "carriers": "some trapped elsewhere in the film"}, {"uncorrected_energy_over_this_in_hse06_ev": 0.22, "unpaired_electrons": 3, "carriers": "some trapped elsewhere in the film"}, {"uncorrected_energy_over_this_in_hse06_ev": 0.54, "unpaired_electrons": 3}], "unpaired_electrons_tried_in_either_method": [1, 3, 5], "starts": {"HSE06": 6, "r²SCAN": 28}, "largest_force_ev_per_angstrom": 0.018, "relaxed_positions_of_atoms_that_moved_over_0.15_angstrom": {"N1": [5.57, 11.08, 11.1], "N2": [1.16, 10.01, 10.37], "N5": [6.6, 9.78, 8.33], "N8": [3.37, 5.47, 10.32], "N11": [2.61, 8.69, 8.24], "N14": [1.42, 6.25, 8.46], "N23": [0.79, 5.08, 6.02], "N26": [9.25, 6.33, 7.8], "N30": [3.06, 0.7, 8.79], "N34": [1.19, 0.17, 6.66], "N40": [3.37, 3.73, 1.78], "N43": [7.52, 8.21, 6.3], "N44": [-1.23, 8.63, 11.25], "N50": [8.3, 10.64, 10.3], "N52": [9.28, 9.01, 8.44], "N54": [4.52, 2.85, 10.03], "N62": [4.9, 8.45, 6.59], "Si70": [4.97, 9.12, 0.27], "Si71": [2.34, 7.34, 7.5], "Si72": [2.7, 9.67, 9.54], "Si74": [4.04, 5.02, 0.79], "Si76": [10.72, 10.08, 6.05], "Si83": [10.71, 5.4, 7.8], "Si91": [9.16, 7.9, 7.13], "Si93": [8.12, 10.32, 8.62], "Si96": [3.67, 4.19, 9.18], "Si97": [7.84, 9.57, 11.52], "Si99": [3.04, 1.94, 9.93], "Si102": [1.71, 6.01, 10.25], "Pt112": [-0.27, 8.97, 9.79]}}, {"charge": "0", "unpaired_electrons": 0, "carriers": "on or beside the defect", "lowest_of_the_charges_tried_at_fermi_levels": "above 0.47 eV and below 1.72 eV", "formation_energy_in_r2scan_ev": 5.66, "bonds_of_the_added_Pt": "N at 1.80, N at 1.88, N at 1.94 Å", "other_minima": [{"uncorrected_energy_over_this_in_hse06_ev": 0.57, "unpaired_electrons": 0}, {"uncorrected_energy_over_this_in_hse06_ev": 0.66, "unpaired_electrons": 2}], "unpaired_electrons_tried_in_either_method": [0, 2, 4], "starts": {"HSE06": 3, "r²SCAN": 26}, "largest_force_ev_per_angstrom": 0.021, "relaxed_positions_of_atoms_that_moved_over_0.15_angstrom": {"N1": [5.55, 11.09, 11.1], "N2": [1.18, 10.01, 10.4], "N5": [6.55, 9.79, 8.32], "N8": [3.36, 5.47, 10.31], "N11": [2.65, 8.7, 8.25], "N14": [1.43, 6.26, 8.46], "N23": [0.8, 5.08, 6.02], "N26": [9.25, 6.32, 7.79], "N34": [1.19, 0.16, 6.67], "N40": [3.37, 3.74, 1.78], "N43": [7.51, 8.21, 6.3], "N44": [-1.24, 8.51, 11.26], "N50": [8.24, 10.65, 10.3], "N52": [9.22, 9.0, 8.45], "N54": [4.52, 2.86, 10.03], "N62": [4.9, 8.44, 6.58], "Si70": [5.0, 9.12, 0.26], "Si71": [2.34, 7.35, 7.51], "Si74": [4.04, 5.02, 0.79], "Si76": [10.71, 10.07, 6.05], "Si83": [10.71, 5.41, 7.81], "Si91": [9.15, 7.91, 7.15], "Si93": [8.08, 10.28, 8.65], "Si96": [3.67, 4.19, 9.18], "Si97": [7.93, 9.53, 11.53], "Si99": [3.04, 1.94, 9.93], "Si102": [1.71, 6.02, 10.25], "Pt112": [-0.29, 9.0, 9.81]}}, {"charge": "−1", "unpaired_electrons": 1, "carriers": "on or beside the defect", "lowest_of_the_charges_tried_at_fermi_levels": "above 1.72 eV and below 2.01 eV", "formation_energy_in_r2scan_ev": 7.21, "correction_included_in_hse06_ev": 0.03, "bonds_of_the_added_Pt": "N at 1.98, N at 2.00, N at 2.04, N at 2.05 Å", "atoms_with_most_spin": [{"atom": "Pt112", "spin": 0.48}, {"atom": "N11", "spin": 0.24, "from_the_added_atom_angstrom": 2.0, "bonds": "Si at 1.70, Si at 1.70, Pt at 2.00 Å"}, {"atom": "N52", "spin": 0.17, "from_the_added_atom_angstrom": 2.0, "bonds": "Si at 1.68, Si at 1.70, Pt at 1.98 Å"}], "other_minima": [{"uncorrected_energy_over_this_in_hse06_ev": 0.3, "unpaired_electrons": 1}], "unpaired_electrons_tried_in_either_method": [1, 3], "starts": {"HSE06": 2, "r²SCAN": 33}, "largest_force_ev_per_angstrom": 0.021, "relaxed_positions_of_atoms_that_moved_over_0.15_angstrom": {"N2": [1.12, 10.02, 10.34], "N5": [6.66, 9.75, 8.42], "N8": [3.45, 5.41, 10.46], "N11": [2.4, 8.61, 8.49], "N14": [2.13, 5.89, 8.56], "N23": [0.76, 5.06, 5.93], "N34": [1.26, 0.12, 6.58], "N40": [3.43, 3.7, 1.84], "N43": [7.44, 8.23, 6.26], "N44": [0.44, 7.23, 7.5], "N52": [9.25, 8.87, 8.44], "Si83": [10.54, 5.49, 7.63], "Si91": [9.43, 7.77, 7.15], "Pt112": [0.46, 8.64, 8.97]}}, {"charge": "−2", "unpaired_electrons": 0, "carriers": "on or beside the defect", "lowest_of_the_charges_tried_at_fermi_levels": "above 2.01 eV and below 2.97 eV", "formation_energy_in_r2scan_ev": 8.64, "correction_included_in_hse06_ev": 0.42, "bonds_of_the_added_Pt": "N at 2.01, N at 2.07, N at 2.08, N at 2.10, Si at 2.76 Å", "other_minima": [{"uncorrected_energy_over_this_in_hse06_ev": 0.25, "unpaired_electrons": 0}], "unpaired_electrons_tried_in_either_method": [0, 2], "starts": {"HSE06": 3, "r²SCAN": 29}, "largest_force_ev_per_angstrom": 0.023, "relaxed_positions_of_atoms_that_moved_over_0.15_angstrom": {"N2": [1.14, 9.95, 10.38], "N5": [6.58, 9.67, 8.46], "N8": [3.38, 5.58, 10.35], "N11": [2.61, 8.48, 8.55], "N14": [1.98, 5.79, 8.39], "N23": [0.82, 5.04, 5.93], "N26": [9.09, 6.04, 7.6], "N28": [8.84, 1.85, 8.13], "N34": [1.28, 0.07, 6.62], "N40": [3.36, 3.73, 1.74], "N44": [0.55, 7.3, 7.41], "N52": [9.23, 8.6, 8.6], "Si71": [2.24, 7.29, 7.44], "Si74": [4.06, 5.0, 0.74], "Si83": [10.8, 5.49, 7.74], "Si91": [9.53, 7.68, 7.21], "Si93": [8.13, 9.74, 8.89], "Si96": [3.21, 4.68, 8.87], "Si102": [1.7, 6.21, 10.22], "Pt112": [0.58, 8.45, 9.06]}}, {"charge": "−3", "unpaired_electrons": 1, "carriers": "on or beside the defect", "lowest_of_the_charges_tried_at_fermi_levels": "above 2.97 eV", "formation_energy_in_r2scan_ev": 10.89, "correction_included_in_hse06_ev": 1.2, "bonds_of_the_added_Pt": "N at 2.02, N at 2.11, N at 2.25, Si at 2.28, N at 2.33 Å", "atoms_with_most_spin": [{"atom": "Pt112", "spin": 0.5}, {"atom": "N11", "spin": 0.28, "from_the_added_atom_angstrom": 2.3, "bonds": "Si at 1.67, Si at 1.68, Pt at 2.25 Å"}], "unpaired_electrons_tried_in_either_method": [1, 3], "starts": {"HSE06": 1, "r²SCAN": 28}, "largest_force_ev_per_angstrom": 0.025, "relaxed_positions_of_atoms_that_moved_over_0.15_angstrom": {"N2": [1.33, 10.21, 10.32], "N11": [2.59, 8.9, 8.31], "N17": [10.18, 10.35, 1.76], "N22": [7.6, 2.55, 10.0], "N30": [3.79, 0.68, 9.37], "N31": [2.03, 1.52, 0.56], "N34": [1.31, 0.08, 6.02], "N48": [3.76, 8.72, 10.81], "N52": [9.53, 9.15, 8.31], "N54": [4.95, 2.62, 10.52], "N55": [9.0, 0.17, 5.77], "N64": [0.41, 10.64, 3.88], "Si65": [5.4, 1.24, 9.53], "Si66": [0.65, 9.52, 2.57], "Si72": [2.85, 9.78, 9.72], "Si75": [7.37, 2.76, 8.21], "Si76": [10.53, 10.03, 5.73], "Si94": [6.52, 3.25, 0.23], "Si99": [3.3, 2.13, 10.2], "Si108": [2.46, 1.05, 6.76], "Pt112": [0.94, 10.42, 8.26]}}]}